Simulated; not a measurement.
{"formula": "EuNiIO6", "space_group": "P312", "property": "magnetic ordering temperature, exchange couplings and magnons", "method": {"name": "r²SCAN+U (U = 5.4 eV on Eu) linear response, with a classical Monte Carlo", "program": "The DFT code and UppASD 6.0.2", "known_error": "Our tests had too few crystals with such spins to give its error."}, "notes": ["These values belong to the calculated collinear order, which may well not be the real one, and another order would have others.", "The spins are turned slightly, with all the electrons free to relax, and the energy is mapped on E = −Σ J e·e over pairs of unit vectors, so a positive J favours parallel spins.", "The response is on a k-mesh of 256 points, with 102 empty bands and a smearing of 0.05 eV.", "The Curie–Weiss temperature is much rougher than an ordering temperature, and can have the wrong sign where couplings compete.", "The values leave out spin–orbit coupling.", "The remaining notes are on the crystal's structure and ground state.", "r²SCAN can make the volume of a compound of divalent Eu 5% too small. It also binds trivalent Eu too weakly, by about 0.6 eV for each Eu atom beyond its usual error, in our test against measurement.", "r²SCAN can give a metal moments that are too large, or that the real one lacks, and can choose the wrong order."], "caution": "Some of these results are doubtful; see the notes after them.", "structure": {"cell": {"a": 5.136, "c": 5.04}, "sites": [["Eu", "1a", 0, 0, 0], ["Ni", "1d", "1/3", "2/3", 0.5], ["I", "1f", "2/3", "1/3", 0.5], ["O", "6l", 0.3761, 0.0199, 0.7121]], "relaxed_in": "r²SCAN", "starting_structure": "a guess, made by putting other elements into another crystal's structure, and relaxing or resizing it with learned potentials"}, "values": {"curie_temperature_K": null}, "ground_state": {"method": "r²SCAN", "program": "dft", "energy_above_hull_meV_per_atom": 0, "magnetic_order": "ferromagnetic", "kind_of_order_is_decided_in_this_method": false}, "notes_on_the_results": {"notes": ["None of the figures below is given as a value, since its Eu has the moment of the trivalent ion, whose real orbital moment cancels its spin, so that the real crystal may lack the model's spins on Eu.", "In this calculation it is an insulator, with a gap of 0.48 eV. That is judged on a k-mesh, between whose points so narrow a gap may close. Its spins are Eu 6.04 and Ni 1.95 μB, with what they induce around them.", "The chief couplings in meV, each with the first atom's number of such neighbours: Eu–Ni +3.12 (2 at 3.89 Å), +0.47 (4 at 3.89 Å), +0.57 (2 at 6.44 Å), +0.34 (2 at 6.44 Å), +0.05 (2 at 6.44 Å); Ni–Ni −0.54 (2 at 5.14 Å), −0.40 (4 at 5.14 Å).", "All of one atom's couplings add up to: Eu +10.1, Ni +7.61 meV. The model fades them out between 7 and 14 Å, and each sum is of the faded ones, though the chief couplings are given whole. Pairs that the crystal's symmetry relates have different couplings in this order, which no Heisenberg model on a rigid lattice would give. One cause may be that the order strains the cell, so that the pairs' lengths differ from those listed by up to 0.03 Å. The couplings are therefore averaged for all but the magnons, and then add up to: Eu +10.1, Ni +7.61 meV.", "In the model this order is stable against every small turn, so no spiral, canting or other order lies lower.", "In a classical Monte Carlo (UppASD) it orders at 26 K, against 35 K in mean field. The Curie–Weiss temperature is +22 K for these classical spins.", "Magnons, by UppASD's linear spin-wave theory without anisotropy: their band is 14 meV wide, and the stiffness D of ħω = Dq² is 12 meV Å², the geometric mean of three principal values that run from 7.4 to 26. That is an exchange stiffness A of 0.35 pJ/m.", "In our tests this response put near neighbours' couplings up to about 4 meV too far in favour of the order that it started from. With couplings as weak as these, that can decide whether the order is stable, and raise its temperature and its magnons' energies and speeds.", "The remaining notes are on the crystal's structure and ground state.", "Its Eu has a moment of about 6 μB, which marks it as trivalent, or nearly so. The real trivalent ion has no moment in its ground state, since its orbital moment, which is left out here, cancels its spin. r²SCAN also puts its one empty majority-spin 4f level at or just above the Fermi level, which closes any real gap or makes it far too narrow.", "The magnetic order is undecided, since the lowest states are too close to rank with confidence.", "A distortion to a lower symmetry strains the crystal by up to 0.9% and shifts atoms by up to 0.02 Å, which is averaged out in the structure that is given.", "r²SCAN puts europium's filled 4f states too high, which often closes a gap, and then makes its magnetic order unreliable. In that functional the crystal's electrons nearly fill whole bands, so the real one may well be a semiconductor."]}, "run_times": {"this_property": ["r²SCAN+U single point (9 atoms, 128 k-points, spin-polarised, light settings): 35 s on 4 vCPUs (Intel Xeon).", "r²SCAN+U single point with exchange couplings (9 atoms, 256 k-points, spin-polarised): 10 min on 16 vCPUs (Intel Xeon).", "UppASD, classical Heisenberg Monte Carlo temperature scan with the model's ground state and spin waves (2 spins and 198 couplings per cell, supercells of some thousands of spins): 18 s on 16 vCPUs (AMD EPYC).", "Together these used 2.8 vCPU-hours."]}}